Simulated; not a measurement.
{"property": "hyperfine couplings of a paramagnetic defect, as ESR and ENDOR would see them", "host": "β-Si₃N₄", "formula": "Si3N4", "defect": "C on a site of Si next to an interstitial O", "symbol": "C_Si–O_i", "charge": -1, "spin_S": "1/2", "method": "Every coupling is calculated by DFT, and not measured, in the plane-wave PAW program VASP 6.6.1 (a patched build), with the tensors as in Szász, Hornos, Marsman and Gali (Phys. Rev. B 88, 075202). Each is under its method's name: the screened hybrid HSE06; DD-PBE0, an unscreened hybrid with a share of 1/ε∞ = 0.248 of exact exchange (with ε∞ from r²SCAN in our DFT code); the meta-GGA r²SCAN; or the GGA PBEsol. With less exact exchange a trapped carrier tends to spread further. The cell has 168 sites, on r²SCAN's lattice from our DFT code, with the Γ point alone, a cutoff of 400 eV and the PAW files C, N, O and Si_GW. The starting structure and the spin came from an earlier search over sites, shapes and spins, in r²SCAN and HSE06 in our DFT code. HSE06 relaxed it at that spin, aiming at forces under 0.05 eV/Å. Each method was then made self-consistent at that one structure and spin, from HSE06's orbitals. The contact term includes VASP's perturbative term for the core's polarisation at C, N and O, which VASP finds with a GGA's potential in every method. It leaves out the frozen core's polarisation at Si. The calculation is scalar-relativistic, with no spin–orbit coupling, and so has no g shift and no orbital term. It has no vibrations either. Nuclear spins, moments and abundances are from EasySpin's table, after Stone (IAEA INDC(NDS)-0658 and 0650).", "lab_check": "For nuclei other than transition-metal guests' own, the method passed its check against 73 measured couplings of 45 centres: HSE06's median error in a coupling's size was 7%, with 65 within 30%. DD-PBE0's was 7%, r²SCAN's 10% and PBEsol's 19%. HSE06's median error in 16 measured quadrupole couplings' sizes was 8%, and 58 of 71 centres had the point group of their source's model. Signs weren't checked, and many of the measured values were read from abstracts or from others' tables. Another 8 measured centres have no finished calculation.", "known_error": "In tests in HSE06 on a few centres, the largest coupling of the atom with the most spin changed by up to 7% in a cell twice as large (5 centres, in SiC, AlN, Si₃N₄ and HfO₂), by up to 3% with a higher cutoff and finer grids (9 centres), and by under 1% when relaxed further (10). In the first two of those tests, weaker couplings changed by up to 11% and 6%. All of those were at the Γ point. For five more centres in smaller cells of InGaZnO₄, In₂O₃ and ZnO, three of them at a mean-value point, the higher cutoff and finer grids changed none by over 4%. In narrower gaps the spin reaches further, and the errors are larger: for Se⁺ in Si, in PBEsol, 512 sites on a mesh changed the nearest Si's coupling by about 20%, and a weaker one by over a factor of two. Each PAW file was tested on a few small radicals or free ions, against all-electron X2C in PySCF in the same functional, with the coupling's operator by our own code. Each isotope below has VASP's error in a for the worst test with s-like spin, and for the worst with pure p or d spin, whose a comes from polarisation alone, where there was such a test. Those errors are percentages of the all-electron HSE06 value, and a positive one lies on the side away from zero. With p or d spin, much of r²SCAN's and PBEsol's difference from HSE06 in a is this error in the core's treatment, so b and the atoms' spins compare the functionals more fairly. The field gradients weren't tested in that way. Quadrupole couplings of B, Zn, Ga, Ge and In may be somewhat off. Searching 61 defects again, with three times the random moves, found a lower state at 7 of their 183 stable charges (4%).", "definitions": "Couplings are for H = S·A·I, with the state's whole spin S, and include the sign of the isotope's magnetic moment. The isotropic part a is the contact term. The axial part b is half of the dipolar principal value of largest size, so an axial tensor has a + 2b along its axis and a − b across it. At g = 2, 28.0 MHz splits a line by 1 mT. Vzz is the electric field gradient's principal value of largest size, and η is |Vxx − Vyy|/|Vzz|. In the methods other than HSE06, b and Vzz are from the principal values whose axes lie nearest to HSE06's. An atom's spin is the net spin, in electrons, of all the space that is nearer to it than to any other atom, so a vacancy's is shared among its neighbours. The parts by angular momentum are those within its PAW sphere, which misses much of a diffuse orbital and can take in some of a neighbour's. Places are in Å from the defect's middle. They and the axes are in the Cartesian frame of the primitive cell below. A small v is a vacancy.", "notes": ["In the search this charge was never the lowest, at any Fermi level in the gap, so it would be seen only out of equilibrium, as after light or irradiation."], "structure_in_HSE06": {"in_words": "One O lies between the sites, with 1 C at 1.22 Å, 6 N at 2.25 to 2.89 Å and 3 Si at 2.75 to 2.88 Å. One C lies between the sites, with 1 O at 1.22 Å and 2 N at 1.42 to 1.43 Å. A 4-fold site of Si is empty, 2.48 Å from the O and 1.45 Å from the C. Those two atoms are 1.22 Å apart.", "atoms_as_element_x_y_z_spin": ["O -1.04 0.60 0.15 0.00", "C -0.14 -0.10 -0.29 0.00", "N 0.77 0.40 -1.25 0.00", "N -0.23 -1.49 0.00 0.00", "N 2.65 -1.62 0.08 0.79", "N 1.29 0.56 1.69 0.02"]}, "spin_on_all_atoms_by_element": {"HSE06": {"C": 0.0, "N": 0.98, "O": 0.0, "Si": 0.02}, "DD-PBE0": {"C": 0.0, "N": 0.98, "O": 0.0, "Si": 0.02}, "r²SCAN": {"C": 0.0, "N": 0.98, "O": 0.0, "Si": 0.02}, "PBEsol": {"C": 0.0, "N": 0.97, "O": 0.0, "Si": 0.03}}, "isotopes": {"¹³C": {"I": "1/2", "γ/2π_MHz/T": 10.708, "natural_abundance_percent": 1.07, "tests_on_radicals": {"with s-like spin": {"all_electron_a_in_HSE06_MHz": 288, "VASP's_error_percent": {"HSE06": 1, "r²SCAN": 9, "PBEsol": 5}}, "with pure p spin": {"all_electron_a_in_HSE06_MHz": 83.2, "VASP's_error_percent": {"HSE06": 5, "r²SCAN": 40, "PBEsol": 19}}, "VASP's_error_in_b_in_HSE06_percent": 3}}, "¹⁷O": {"I": "5/2", "γ/2π_MHz/T": -5.774, "Q_barn": -0.0256, "natural_abundance_percent": 0.038, "tests_on_radicals": {"with s-like spin": {"all_electron_a_in_HSE06_MHz": -275, "VASP's_error_percent": {"HSE06": 3, "r²SCAN": 15, "PBEsol": 6}}, "with pure p spin": {"all_electron_a_in_HSE06_MHz": -58.8, "VASP's_error_percent": {"HSE06": 5, "r²SCAN": 69, "PBEsol": 19}}, "VASP's_error_in_b_in_HSE06_percent": 2}}, "¹⁴N": {"I": "1", "γ/2π_MHz/T": 3.078, "Q_barn": 0.02044, "natural_abundance_percent": 99.632, "tests_on_radicals": {"with s-like spin": {"all_electron_a_in_HSE06_MHz": 127, "VASP's_error_percent": {"HSE06": 2, "r²SCAN": 13, "PBEsol": 5}}, "with pure p spin": {"all_electron_a_in_HSE06_MHz": 26.2, "VASP's_error_percent": {"HSE06": 6, "r²SCAN": 67, "PBEsol": 22}}, "VASP's_error_in_b_in_HSE06_percent": 3}}, "²⁹Si": {"I": "1/2", "γ/2π_MHz/T": -8.465, "natural_abundance_percent": 4.6832, "tests_on_radicals": {"with s-like spin": {"all_electron_a_in_HSE06_MHz": -416, "VASP's_error_percent": {"HSE06": 1, "r²SCAN": -5, "PBEsol": 2}}, "with pure p spin": {"all_electron_a_in_HSE06_MHz": -145, "VASP's_error_percent": {"HSE06": 3, "r²SCAN": -15, "PBEsol": 8}}, "VASP's_error_in_b_in_HSE06_percent": -1}}}, "about_the_shells": "No symmetry was imposed on the runs. The approximate point group has those of the crystal's operations that keep the nearby atoms within 0.07 Å (0.2 Å in a flexible network, if its bonds match), and the main spins and their couplings within 15%, in HSE06 or on a mesh if one was run. Spins and tensors are averaged over it, since the supercell and its k-point often have less symmetry than the defect. Where they split like nuclei by more than that, the group found is too low. A shell is the nuclei of one element that lie about as far from the defect's middle and whose principal values match within about 5% of the largest, by symmetry or by chance. Its values are their mean, and its place, neighbours and axis are those of one of them. Only the defect's own atoms, those with the most spin and the most strongly coupled are given, and none that lies nearly as close to the defect's image in the next cell. The values are for one frozen structure, whose spin can be gathered on fewer atoms than ESR finds. A real centre that hops or tunnels between like distortions shows their average, and one on another of the host's sites may differ.", "approximate_point_group": "C1", "shells": [{"nucleus": "¹³C", "count": 1, "role": "the defect's own", "place_Å": "-0.14 -0.09 -0.29", "from_the_nearest_atom_with_the_most_spin_Å": 3.2, "neighbours": "1 O at 1.22 Å and 2 N at 1.42 to 1.43 Å", "spin_on_each_atom": {"HSE06": 0.0, "DD-PBE0": 0.0, "r²SCAN": -0.001, "PBEsol": 0.0}, "isotropic_a_MHz": {"HSE06": -0.18, "DD-PBE0": -0.19, "r²SCAN": -0.3, "PBEsol": -0.22}, "core's_part_of_a_in_HSE06_MHz": 0.03, "axial_b_MHz": {"HSE06": 0.44, "DD-PBE0": 0.44, "r²SCAN": 0.41, "PBEsol": 0.35}, "principal_values_in_HSE06_MHz": [0.69, -0.67, -0.58], "axis_of_b_in_HSE06": "0.87 -0.48 0.13"}, {"nucleus": "¹⁷O", "count": 1, "role": "the defect's own", "place_Å": "-1.04 0.60 0.15", "from_the_nearest_atom_with_the_most_spin_Å": 4.3, "neighbours": "1 C at 1.22 Å", "spin_on_each_atom": {"HSE06": 0.0, "DD-PBE0": 0.0, "r²SCAN": 0.0, "PBEsol": 0.0}, "isotropic_a_MHz": {"HSE06": 0.07, "DD-PBE0": 0.07, "r²SCAN": 0.1, "PBEsol": 0.1}, "core's_part_of_a_in_HSE06_MHz": -0.03, "axial_b_MHz": {"HSE06": -0.12, "DD-PBE0": -0.12, "r²SCAN": -0.11, "PBEsol": -0.09}, "principal_values_in_HSE06_MHz": [0.23, -0.18, 0.15], "axis_of_b_in_HSE06": "0.83 -0.55 -0.06", "quadrupole_coupling_eQVzz/h_MHz": {"HSE06": 9.11, "DD-PBE0": 9.13, "r²SCAN": 8.95, "PBEsol": 8.42}, "η_in_HSE06": 0.24}, {"nucleus": "¹⁴N", "count": 1, "role": "the one with the most spin in HSE06", "place_Å": "2.65 -1.62 0.08", "neighbours": "2 Si at 1.71 Å", "spin_on_each_atom": {"HSE06": 0.787, "DD-PBE0": 0.788, "r²SCAN": 0.752, "PBEsol": 0.643}, "spin_in_its_sphere_in_HSE06": {"s": 0.019, "p": 0.508}, "isotropic_a_MHz": {"HSE06": 25.1, "DD-PBE0": 24.7, "r²SCAN": 47.2, "PBEsol": 18.0}, "core's_part_of_a_in_HSE06_MHz": -36.6, "axial_b_MHz": {"HSE06": 37.2, "DD-PBE0": 37.3, "r²SCAN": 36.3, "PBEsol": 30.3}, "principal_values_in_HSE06_MHz": [99.5, -12.4, -11.8], "axis_of_b_in_HSE06": "-0.21 0.14 0.97", "quadrupole_coupling_eQVzz/h_MHz": {"HSE06": 5.37, "DD-PBE0": 5.39, "r²SCAN": 5.08, "PBEsol": 4.27}, "η_in_HSE06": 0.69}, {"nucleus": "²⁹Si", "count": 1, "place_Å": "4.18 -0.85 0.15", "from_the_nearest_atom_with_the_most_spin_Å": 1.71, "neighbours": "4 N at 1.71 to 1.75 Å", "spin_on_each_atom": {"HSE06": 0.008, "DD-PBE0": 0.008, "r²SCAN": 0.004, "PBEsol": 0.009}, "spin_in_its_sphere_in_HSE06": {"s": -0.004, "p": -0.006, "d": 0.01}, "isotropic_a_MHz": {"HSE06": 33.0, "DD-PBE0": 32.9, "r²SCAN": 32.9, "PBEsol": 25.7}, "axial_b_MHz": {"HSE06": -0.79, "DD-PBE0": -0.8, "r²SCAN": -0.73, "PBEsol": -0.84}, "principal_values_in_HSE06_MHz": [34.3, 33.3, 31.4], "axis_of_b_in_HSE06": "0.46 0.36 0.81"}, {"nucleus": "²⁹Si", "count": 1, "place_Å": "2.37 -3.31 0.14", "from_the_nearest_atom_with_the_most_spin_Å": 1.71, "neighbours": "4 N at 1.71 to 1.74 Å", "spin_on_each_atom": {"HSE06": 0.013, "DD-PBE0": 0.014, "r²SCAN": 0.01, "PBEsol": 0.014}, "spin_in_its_sphere_in_HSE06": {"s": -0.004, "p": -0.005, "d": 0.011}, "isotropic_a_MHz": {"HSE06": 31.7, "DD-PBE0": 31.6, "r²SCAN": 31.8, "PBEsol": 23.9}, "axial_b_MHz": {"HSE06": -1.28, "DD-PBE0": -1.27, "r²SCAN": -1.28, "PBEsol": -1.31}, "principal_values_in_HSE06_MHz": [33.6, 32.4, 29.2], "axis_of_b_in_HSE06": "-0.29 -0.48 0.83"}, {"nucleus": "¹⁴N", "count": 1, "place_Å": "2.54 -1.55 -2.68", "from_the_nearest_atom_with_the_most_spin_Å": 2.77, "neighbours": "3 Si at 1.74 Å", "spin_on_each_atom": {"HSE06": 0.051, "DD-PBE0": 0.051, "r²SCAN": 0.057, "PBEsol": 0.066}, "spin_in_its_sphere_in_HSE06": {"s": 0.002, "p": 0.037}, "isotropic_a_MHz": {"HSE06": 4.45, "DD-PBE0": 4.44, "r²SCAN": 5.63, "PBEsol": 3.05}, "core's_part_of_a_in_HSE06_MHz": -2.88, "axial_b_MHz": {"HSE06": 3.08, "DD-PBE0": 3.07, "r²SCAN": 3.44, "PBEsol": 3.61}, "principal_values_in_HSE06_MHz": [10.6, 1.37, 1.37], "axis_of_b_in_HSE06": "0.04 -0.04 1.00", "quadrupole_coupling_eQVzz/h_MHz": {"HSE06": -2.07, "DD-PBE0": -2.08, "r²SCAN": -2.01, "PBEsol": -1.82}, "η_in_HSE06": 0.12}, {"nucleus": "¹⁴N", "count": 1, "place_Å": "2.58 -1.54 3.00", "from_the_nearest_atom_with_the_most_spin_Å": 2.92, "neighbours": "3 Si at 1.72 to 1.76 Å", "spin_on_each_atom": {"HSE06": 0.047, "DD-PBE0": 0.047, "r²SCAN": 0.053, "PBEsol": 0.062}, "spin_in_its_sphere_in_HSE06": {"s": 0.002, "p": 0.035}, "isotropic_a_MHz": {"HSE06": 3.17, "DD-PBE0": 3.14, "r²SCAN": 4.24, "PBEsol": 1.77}, "core's_part_of_a_in_HSE06_MHz": -2.67, "axial_b_MHz": {"HSE06": 2.85, "DD-PBE0": 2.84, "r²SCAN": 3.21, "PBEsol": 3.38}, "principal_values_in_HSE06_MHz": [8.87, 0.32, 0.32], "axis_of_b_in_HSE06": "-0.04 0.02 1.00", "quadrupole_coupling_eQVzz/h_MHz": {"HSE06": -1.85, "DD-PBE0": -1.86, "r²SCAN": -1.78, "PBEsol": -1.62}, "η_in_HSE06": 0.13}, {"nucleus": "¹⁴N", "count": 1, "place_Å": "5.00 -1.31 -1.31", "from_the_nearest_atom_with_the_most_spin_Å": 2.75, "neighbours": "3 Si at 1.73 to 1.75 Å", "spin_on_each_atom": {"HSE06": 0.027, "DD-PBE0": 0.027, "r²SCAN": 0.029, "PBEsol": 0.032}, "spin_in_its_sphere_in_HSE06": {"s": 0.002, "p": 0.019}, "isotropic_a_MHz": {"HSE06": 3.53, "DD-PBE0": 3.55, "r²SCAN": 3.9, "PBEsol": 2.52}, "core's_part_of_a_in_HSE06_MHz": -1.45, "axial_b_MHz": {"HSE06": 1.7, "DD-PBE0": 1.69, "r²SCAN": 1.84, "PBEsol": 1.85}, "principal_values_in_HSE06_MHz": [6.93, 1.84, 1.82], "axis_of_b_in_HSE06": "0.76 0.37 -0.54", "quadrupole_coupling_eQVzz/h_MHz": {"HSE06": -2.32, "DD-PBE0": -2.32, "r²SCAN": -2.23, "PBEsol": -2.12}, "η_in_HSE06": 0.09}], "agreement_between_methods": {"about": "Each is against HSE06. The overlap is 1 − Σ|s − s′|/Σ(|s| + |s′|) over all atoms, and is 1 where their spins are the same. The counts and the mean are over the shells above that have a principal value of 5 MHz or more in HSE06, and the mean is of the changes' sizes, in the principal value whose axis lies nearest to that of HSE06's largest. DD-PBE0 has nearly HSE06's share of exact exchange in this host, so their agreement is little test.", "DD-PBE0": {"overlap_of_the_atoms'_spins": 1.0, "shells_with_the_same_sign_of_a": "6 of 6", "same_strongest_shell": true, "mean_change_in_the_largest_principal_value_percent": 0}, "r²SCAN": {"overlap_of_the_atoms'_spins": 0.96, "shells_with_the_same_sign_of_a": "6 of 6", "same_strongest_shell": true, "mean_change_in_the_largest_principal_value_percent": 11}, "PBEsol": {"overlap_of_the_atoms'_spins": 0.86, "shells_with_the_same_sign_of_a": "6 of 6", "same_strongest_shell": true, "mean_change_in_the_largest_principal_value_percent": 14}}, "host_crystal": {"space_group": "P6_3/m", "primitive_cell_Å": ["0.0000 0.0000 -2.9061", "3.8027 -6.5865 0.0000", "-7.6055 0.0000 0.0000"], "supercell_matrix": [[0, 2, 1], [0, 1, -1], [-4, -1, 0]], "nearest_image_Å": 13.2}, "run_times": ["a rough start in PBEsol or PBEsol+U, an HSE06 relaxation, and the couplings in HSE06 and then in the three other methods, in VASP (169 atoms): 4,852 s on 16 vCPUs (AMD EPYC)."]}